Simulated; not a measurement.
{"what": "The passage of one Co atom through monolayer h-BN with a four-atom hole (one N and its three neighbours).", "series": ["Metals through monolayer h-BN with a four-atom hole (one N and its three neighbours) (the metal changes)", "Co through openings in monolayer h-BN (the opening changes)"], "method": "Plane-wave PAW DFT in our DFT code, with a smooth cutoff about 510 eV, Gaussian smearing of 0.01 eV, a dipole correction and a search for lower electronic states at each minimum and top. Structures, and every value that names no other method, are from r²SCAN+rVV10 on Γ alone, at its own lattice constant. The values of HSE06+rVV10, rev-vdW-DF2, RPBE are single points at those structures, and not their own minima or saddles. HSE06's rVV10 has our DFT code's own fitted damping. RPBE has no dispersion. The periodic cell is neutral, with one guest, and the sheet free-standing, with no substrate, metal film or field. Energies are static, with no zero-point or thermal terms, and with collinear spin and no spin–orbit coupling.", "search": "The learned potential PET-MAD-S 1.6 proposed the structures: it dropped the atom on up to ten spots of each face (or of one, where they're alike) and put it at 16 random places in the sheet, all within 3.1 Å of the defect's middle, and relaxed 1 way through, of which 1 had its minima relaxed in DFT. The minima and tops given here were then relaxed in r²SCAN+rVV10, with every atom free and the cell fixed, the tops by a climbing elastic band. The atom was also dropped into the widest channel in r²SCAN+rVV10 itself. The path is the lowest over all those hops, which may be joined through copies by symmetry. Hops that looked far lower than the highest weren't climbed. No path was tried on which the atom stays behind in place of one of the sheet's, so a lower route may exist.", "lab_check": "The barriers are unchecked, as we found no measured one for a metal's passage through a known opening. Against related measurements, mostly on supported sheets or bulk crystals, r²SCAN+rVV10 missed two of our marks. Taking a top under the free atom's energy plus 0.3 eV as passable, it gave 4 of 5 reported outcomes (3 of them inferred with DFT's help), but not the only one that was blocked, Au at bilayer silica. For K on graphene it gave a binding 46% (0.46 eV) stronger, and a height just over 7% lower, than those on graphite, against marks of 25% and 7%. It met our marks on 6 bond lengths in graphene's holes (1.2% off on average; 4 are EXAFS fits of N-doped carbon powders) and on adatoms' sites and magnetism (5 of 6 right, but not Co's site).", "known_errors": "The search can miss a lower path or minimum. A second one, with other random starts and twice the effort, moved 5 of 58 random cases' barriers by over 0.1 eV: one down by 0.4 eV (53%), and four up by 8 to 14%. Another learned potential led DFT to a barrier over 0.1 eV lower in 2 of 27 (by 4 to 5%), and to such a deeper minimum in 1 of 28 (by 7% of its binding). Cells about twice as large moved 10 barriers by 0.05 eV on average (1.5% of their mean, but 45% of the smallest), and their binding energies by up to 7%, though the cases that depend most on the k-mesh weren't among them. In 4 cases VASP, on the same structures, differed by up to 0.02 eV in the barrier (at most 8%) and up to 0.13 eV in the binding energy (29% of that one).", "definitions": "A minimum counts if the guest has pulled none of the sheet's atoms from its place and lies within 3.9 Å of the defect's axis, or else only where no other was found. A landing is the lowest such one that an atom dropped from that side relaxed into, which can lie within the sheet, or at which the proposed paths stopped at over 0.5 Å from the middle on that side, if the way from there has the same top. A barrier is the path's top over that landing, so it leaves out the energy to get away again afterwards. The binding energy is the free atom's and the empty sheet's, less that of the deepest minimum that counts, which needn't lie on the path. A height is over the sheet's middle plane, as that lies about the atom. The solid metal is hcp Co.", "empty_sheet": {"cell": "B33N35", "unstrained_lattice_constant_A": 2.499, "faces_are_alike": true, "widest_straight_channel_radius_to_the_nuclei_A": 2.3, "buckling_A": 0.0, "cell_moment_muB": {"r²SCAN+rVV10": 0.0, "HSE06+rVV10": 0.0, "rev-vdW-DF2": 0.0, "RPBE": 0.0}, "highest_filled_and_lowest_empty_level_from_the_upper_vacuum_eV": {"r²SCAN+rVV10": [-5.93, -3.62], "HSE06+rVV10": [-6.51, -3.04]}, "about": "This is the lowest form that was found from starts near the plain cut. One whose atoms have hopped to other sites could be lower.", "largest_move_as_the_opening_relaxed_A": 0.48}, "free_atom_moment_muB": {"r²SCAN+rVV10": 3.0, "HSE06+rVV10": 3.0, "rev-vdW-DF2": 3.0, "RPBE": 3.0}, "outcome": "From above the atom relaxes as far as it does from below, so no barrier was found on the way in. What holds it back is the depth of its minimum. In r²SCAN+rVV10 the opening holds the atom 6.8 eV more tightly than the perfect sheet does, so getting away costs more than passing.", "energies": {"barrier_from_above_eV": {"r²SCAN+rVV10": 0.0}, "binding_energy_eV": {"r²SCAN+rVV10": 7.59, "HSE06+rVV10": 6.82, "rev-vdW-DF2": 6.5, "RPBE": 5.56}, "deepest_minimum_over_the_solid_metal_eV": {"r²SCAN+rVV10": -2.7}, "deepest_minimum_over_an_adatom_on_the_perfect_sheet_eV": {"r²SCAN+rVV10": -6.84, "HSE06+rVV10": -6.56, "rev-vdW-DF2": -5.94, "RPBE": -5.55}}, "agreement": {"binding_energy": "The 4 functionals span 2.03 eV (27% of r²SCAN+rVV10's value), and agree on the sign."}, "landing_from_above": {"height_A": -0.03, "nearest_neighbours_A": {"N": [1.73, 1.89]}, "guest_hirshfeld_moment_muB": 1.74, "guest_bader_charge_e": 1.2, "largest_move_of_a_sheet_atom_A": 0.69, "cell_moment_muB": {"r²SCAN+rVV10": 3.0, "HSE06+rVV10": 1.0, "rev-vdW-DF2": 3.0, "RPBE": 3.0}, "highest_filled_and_lowest_empty_level_from_the_upper_vacuum_eV": {"r²SCAN+rVV10": [-6.0, -4.93], "HSE06+rVV10": [-6.53, -4.68]}}, "structures": {"about": "Cartesian positions in Å, from r²SCAN+rVV10, of the guest and of 24 of the sheet's atoms about its way.", "cell": [[14.996, 0.0, 0.0], [-7.498, 12.987, 0.0], [0.0, 0.0, 14.0]], "empty": ["B -2.51 2.80 0.00", "N -1.40 1.83 0.00", "B 1.17 -3.57 0.00", "N 2.45 -4.28 0.00", "N 0.89 -2.13 0.00", "N 2.29 0.29 0.00", "B 0.00 2.41 0.00", "N 1.40 1.83 0.00", "N 0.00 4.07 0.00", "B 2.09 -1.20 0.00", "N 3.52 -2.03 0.00", "B 3.68 0.77 0.00", "B 2.51 2.80 0.00", "N 3.78 2.18 0.00", "B -3.66 -3.52 0.00", "N -2.45 -4.28 0.00", "N -3.52 -2.03 0.00", "B -3.68 0.77 0.00", "N -2.29 0.29 0.00", "N -3.78 2.18 0.00", "B -1.17 -3.57 0.00", "N 0.00 -4.37 0.00", "B -2.09 -1.20 0.00", "N -0.89 -2.12 0.00"], "landing_from_above": ["Co -0.32 -0.91 0.01", "B -2.49 2.88 -0.25", "N -1.22 2.28 -0.49", "B 1.20 -3.53 0.04", "N 2.46 -4.28 -0.02", "N 1.16 -2.07 -0.01", "N 2.58 0.02 -0.30", "B 0.02 2.83 -0.14", "N 1.28 2.21 0.16", "N 0.01 4.31 -0.06", "B 2.42 -1.39 -0.11", "N 3.71 -2.12 -0.10", "B 3.77 0.76 -0.11", "B 2.53 2.87 0.07", "N 3.79 2.18 0.01", "B -3.78 -3.64 0.17", "N -2.53 -4.36 0.20", "N -3.81 -2.21 0.15", "B -3.62 0.67 -0.03", "N -2.37 -0.08 0.06", "N -3.70 2.13 -0.12", "B -1.27 -3.66 0.21", "N -0.01 -4.33 0.12", "B -2.58 -1.48 0.18", "N -1.38 -2.25 0.30"]}, "run_times": ["relaxation with r²SCAN+rVV10 in our DFT code (2 atoms): 4 s on 8 vCPUs (AMD EPYC).", "starting structures, relaxed by the learned potential PET-MAD-S 1.6 (68 atoms): 63 s on 4 vCPUs (AMD EPYC).", "r²SCAN+rVV10 relaxations in our DFT code, with searches for lower electronic states, 23 runs (68 to 69 atoms): 26 to 491 s each on 16 vCPUs (AMD EPYC).", "a search for resting places and paths, by the learned potential PET-MAD-S 1.6 (69 atoms): 171 s on 8 vCPUs (AMD EPYC).", "single points in our DFT code, with searches for lower electronic states, by r²SCAN+rVV10, rev-vdW-DF2, RPBE, 3 runs (1 to 69 atoms): 54 to 232 s each on 16 vCPUs (AMD EPYC).", "HSE06+rVV10 single point in our DFT code, started from r²SCAN+rVV10's, with searches for lower electronic states, 3 runs (1 to 69 atoms): 16 to 41 s each on one H200.", "r²SCAN+rVV10 relaxation of the solid metal in our DFT code (2 atoms): 12 s on 8 vCPUs (AMD EPYC)."]}